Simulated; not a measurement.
{"film": "amorphous In–Mg oxide (In:Mg = 5:1)", "defect": "an oxygen vacancy", "series": "Oxygen vacancies in amorphous In–Mg oxide (In:Mg = 5:1), from site to site", "method": "Plane-wave PAW DFT in our DFT code, at the one k-point (¼, ¼, ¼) and at the film's own fixed lattice. r²SCAN found the structures, with the middle of a smooth cutoff at 330 eV in the searches and then at 540 eV. HSE06, DD-PBE0 and HISS are single points at those structures, at 510 eV. DD-PBE0 has 1/ε∞ = 0.254 of exact exchange, by the film's calculated ε∞, and HISS is a double range-separated hybrid. An even number of electrons was relaxed without spin, and then tested for a lower magnetic state in r²SCAN, but in the hybrids only at saddles with a narrow gap. \"HSE06, relaxed\" is no single point, but has each structure converged again in HSE06. At each charge DFT relaxed starting structures about the site, and for a full shell that stayed there a learned potential proposed more. The lowest form at the site was taken, which needn't be the lowest in the cell. Where hops were searched, it then settled, step by step, into any lower minimum that it reaches with its electrons kept, either over less than 0.2 eV or, if that minimum is no hop away, by a way no higher than its lowest hop. Values are for the settled form unless they say otherwise. A vacancy lies at that O site of the perfect film which is left over when all O are matched to those by the least movement, so it can move while trapped electrons stay on some of the same metals. An ionised one often settles at another site, and its main level then includes that move. Annealing, which wasn't done, would let an ionised one find lower sites and the glass close up further about it, and so raise its levels. Where no other start held two electrons, some moved metals or an O by 1 to 3 Å to make room for them, and how fast such a form arises is unknown. A formation energy has the Fermi level at the conduction edge, counts O from ½O₂ and H from ½H₂ at rest, and has Kumagai and Oba's correction for a charge's images. A level (q/q′) is the Fermi level at which those charges tie. Levels are counted from the same method's conduction edge in the perfect cell, with its atoms at rest, so a negative one is in the gap and a positive one in the band. That edge is at Γ, from a 2×2×2 mesh. Electrons that spread over more than a quarter of the atoms are the band's, and give no value. Atoms' shares and charges, lengths and harmonic wavenumbers are r²SCAN's. A free energy adds the ideal gas and three modes for each atom that comes or goes, and no other change in the film's vibrations or edges. To see whether the glass itself had relaxed, each full shell's form was undone, with any missing O put back in the best of up to 25 holes. A form one hop away wasn't, and may include such a gain. It's the end of one of the lowest few hops, and others may end lower. A metal counts as bonded to O and to H within 2.65 and 2.45 Å for In and 2.65 and 2.45 Å for Mg. A bond to O is broken or made if it passes that by 0.15 Å on both sides. Coordinates are in Å from the O, the vacant site, the H or the middle of two H.", "film's_making": "The film is modelled by 6 cubic and periodic cells of 145 atoms, with no surface and no hydrogen of their own. They're fully oxidised (In at +3, Mg at +2), so no cation dopes them, and they have no carriers. A learned potential cooled each from a melt, at 30 K/ps from 1,900 to 700 K, at no pressure. Its cations began mixed at random, and cells so small can't show whether they would separate. 2 more of this film's cells were dropped for beginning to crystallise. r²SCAN relaxed the cells to zero pressure, though a cube keeps a shear stress, mostly of 1 to 2 GPa, and aged them: it put a vacancy (neutral, and +2) or a proton at each O, or a hydride beside each metal atom, relaxed, undid that and relaxed again, and kept forms that were over 0.04 eV lower with no O–O or metal–metal bond. A wider search can still find lower ones. A sputtered or ALD film isn't made so, and its structure may differ.", "known_errors": "A random sample of defects was repeated, across some tens of amorphous oxides of In or Sn with various other cations. At the same structures, 34 r²SCAN levels differed in VASP by 0.03 eV, and 70 formation energies by 0.05 (root mean squares; 2 and 4% of the gap). From each method's conduction edge, 136 levels lay on average 0.53 eV higher in r²SCAN than in the RPA with G₀W₀'s edge, and 0.38 higher in HSE06 (20 and 14% of G₀W₀'s gap). DD-PBE0's and HISS's differed from the RPA's by 2 and 4% of it (root mean squares), though their gaps are 19 and 23% wider. None of those was a one-electron level, or that of a hydroxyl's own search. The following tests are of the same methods in amorphous In–Ga–Zn oxides, and not in this film. At 34 sites r²SCAN's search was repeated with twice the effort and another seed. Of their 60 forms, 49 kept their energy within 0.05 eV. Seven came out lower, by up to 0.4 eV (about 30% of r²SCAN's gap), and four higher, by up to 0.75. Forms in five compositions were relaxed again in cells eight times as large, in r²SCAN at the lower cutoff and with no new search. Some bare vacancies then gave their electrons to the band, and fell by 0.4 to 1.5 eV (30% of r²SCAN's gap or more), so the small cell can hold forms that a film wouldn't. They were all three neutral ones whose filled level lay within 0.3 eV of the conduction edge, three of 13 from there to 0.7, and seven of nine at +1 within 0.6, but none of 13 deeper forms. With electrons kept at the defect, 39 levels moved by 0.05 eV (root mean square; 4% of that gap), and 81 formation energies by 0.06, but 20 others, in which more than five atoms move over 0.5 Å, by 0.18 (15%). Where the ionised vacancy barely stays at its site, how far it settles depends on the search. ", "lab_check": "Nothing that this method gives for defects in this film has been checked against measurements. Against six measured amorphous oxides with Sn or Mg, HSE06's gaps were on average 31% too narrow, and HISS's and DD-PBE0's 12 and 15% off (root mean squares). What follows is of the same method in oxides of In, Ga and Zn alone. We found no measured thermodynamic level or formation energy of this defect in an amorphous film, so those and their trends with composition are unchecked. In crystalline ZnO, each method makes the vacancy deep, with no stable +1 charge, as is observed. Its filled level's depth there was 32% (1.0 eV) less than its absorption peak's energy in HSE06, which misses our bar of 0.8 eV, and 9 to 11% less in DD-PBE0 and HISS. With no bar set, 53 neutral vacancies' filled levels in amorphous InGaZnO₄ were compared with the mean optical depths of states in two sorts of transistor, which were put down to vacancies only by comparison with DFT. On average HSE06's were 17 and 31% too shallow, DD-PBE0's 36 and 13% too deep, and HISS's within 15%. HSE06's gap of amorphous InGaZnO₄ is 21% under measured ones, and DD-PBE0's and HISS's are 8 to 9% over.", "cell": {"atoms": "In50 Mg10 O85", "side_Å": 12.32, "film's_density_g/cm³": 6.47}, "site": "cell 5, site 67 (In3Mg), an O that was chosen at random, apart from its cell's others", "that_O_in_the_perfect_film": {"its_metals_(and_how_many_O_each_has)": "Mg at 1.98 Å (5 O), In at 2.17 Å (6 O), In at 2.18 Å (6 O), In at 2.24 Å (6 O)", "Bader_charge_e": -1.39, "electron's_potential_energy_over_the_mean_at_O_eV": 0.18, "atoms_within_3.5_Å_xyz": "O 0.00 0.00 0.00; Mg -0.52 -0.62 1.80; In -0.89 -1.27 -1.51; In 0.41 2.13 -0.15; In 2.11 -0.74 0.06; O 1.08 -2.23 -1.25; O 1.79 -0.82 2.10; O 2.35 1.55 0.61; O -2.44 0.14 1.74; O -1.37 2.66 -1.09; O -2.56 0.04 -1.97; O 0.31 -0.37 -3.22; O -0.11 0.86 3.18; O 1.29 2.23 -2.11; O -0.27 -2.48 2.41"}, "cell's_gap_eV": {"r²SCAN": 1.3, "HSE06": 2.19, "DD-PBE0": 2.91, "HISS": 3.08, "HSE06, relaxed": 2.23}, "calculated_static_permittivity_in_the_correction": 14.6, "charges": [{"charge": "+2", "starting_structures": "30, of which 8 went to another place or bonding", "film's_change": {"furthest_move": "Mg by 1.91 Å", "move_over_0.5_Å": "1 Mg and 2 O", "bonds_broken": "2 In–O and 3 Mg–O", "bonds_made": "1 In–O and 2 Mg–O"}, "atoms_within_3.5_Å_xyz": "In -0.93 -1.40 -1.77; In 0.48 2.40 -0.17; O 0.96 -2.02 -1.14; In 2.39 -0.96 0.15; O 2.16 1.36 0.46; O -2.37 0.11 1.54; O -1.41 2.39 -1.03; Mg -1.91 -1.87 1.37; O 2.02 -0.84 2.14; O -2.47 -0.01 -2.09; O 0.36 -0.42 -3.29; O 1.18 2.22 -2.19; O -2.07 -2.64 -0.48; O -0.33 -2.54 2.33; In -3.34 0.88 -0.24; O -0.04 1.04 3.32", "formation_energy_eV": {"r²SCAN": 2.9, "HSE06": 2.78, "DD-PBE0": 3.43, "HISS": 3.66, "HSE06, relaxed": 2.84}, "of_which_the_images'_correction_in_r²SCAN_eV": 0.35, "a_lower_form_one_hop_away": {"hop": "the vacancy moves", "barrier_in_r²SCAN_eV": 1.05, "formation_energy_eV": {"r²SCAN": 2.78, "HSE06": 2.67, "DD-PBE0": 3.32, "HISS": 3.57, "HSE06, relaxed": 2.73}}}, {"charge": "+1", "starting_structures": "5, of which 5 gave electrons to the conduction band", "no_form": "r²SCAN found none here, and the hybrids weren't tried."}, {"charge": "0", "starting_structures": "35, of which 20 gave electrons to the conduction band", "trapped_electrons": {"of_the_highest_filled_level": "In with 4 O has 25% (and gains 0.75 e), In with 5 O has 10% (and gains 0.31 e)", "closest_of_those_metals": "In–In at 3.23 Å, against 3.89 in the perfect film"}, "film's_change": {"furthest_move": "Mg by 1.89 Å", "move_over_0.5_Å": "1 Mg, 2 O and 1 In", "bonds_broken": "3 In–O and 3 Mg–O", "bonds_made": "2 In–O and 2 Mg–O"}, "atoms_within_3.5_Å_xyz": "In 0.10 1.57 -0.09; In -0.89 -1.14 -1.56; In 2.30 -0.97 0.17; O 1.00 -2.10 -1.19; O 2.19 1.35 0.58; O -2.48 0.09 1.72; Mg -1.93 -1.87 1.39; O 2.04 -0.87 2.19; O 1.06 2.09 -2.10; O -2.57 0.18 -1.93; O 0.37 -0.44 -3.30; O -2.10 -2.59 -0.47; O -1.20 3.08 -0.95; O -0.07 3.03 1.65; O -0.33 -2.58 2.29", "trapped_electrons'_Kohn–Sham_level_eV": {"r²SCAN": -0.07, "HSE06": -0.42, "DD-PBE0": -1.07, "HISS": -0.77, "HSE06, relaxed": -0.57}, "formation_energy_eV": {"r²SCAN": 4.15, "HSE06": 3.9, "DD-PBE0": 3.94, "HISS": 4.39, "HSE06, relaxed": 3.89}}], "level_(+2/0)_from_the_conduction_edge_eV": {"r²SCAN": 0.62, "HSE06": 0.56, "DD-PBE0": 0.26, "HISS": 0.36, "HSE06, relaxed": 0.53}, "that_level_with_the_lower_forms_one_hop_away_eV": {"r²SCAN": 0.68, "HSE06": 0.62, "DD-PBE0": 0.31, "HISS": 0.41, "HSE06, relaxed": 0.58}, "stable_charge_at_the_conduction_edge,_before_any_hop": {"r²SCAN": "+2", "HSE06": "+2", "DD-PBE0": "+2", "HISS": "+2", "HSE06, relaxed": "+2"}, "those_methods_agree_on_it": true, "notes": ["At charge +2, the film doesn't go back once the defect is undone, but in r²SCAN stays 0.29 eV over where it began.", "At charge 0, in r²SCAN, the highest filled level lies over the conduction edge or within 0.3 eV of it, so in a larger cell the band may take its electrons.", "At charge 0, r²SCAN's search found a way under 0.2 eV high on which it gives electrons to the conduction band.", "At charge 0, the film doesn't go back once the defect is undone, but in r²SCAN stays 0.23 eV over where it began."], "note_on_the_runs": "A run of rough relaxations has up to four, with the time of all and the steps of the longest.", "run_times": ["rough r²SCAN relaxations of a search, in our DFT code, 44 runs (144 to 145 atoms): 94 to 2,025 s each on 4 vCPUs (AMD EPYC, Intel Xeon).", "relaxations with a learned potential, and not DFT, 2 runs (144 atoms): 5 to 6 s each on one shared H100.", "r²SCAN relaxation and single point, in our DFT code, 5 runs (144 to 145 atoms): 231 to 402 s each on 8 vCPUs (Intel Xeon).", "single points in HSE06, DD-PBE0, HISS, with the search for lower states, in our DFT code, 2 runs (144 atoms): 631 to 978 s each on 16 vCPUs (AMD EPYC).", "HSE06 relaxation and single point, in our DFT code (144 atoms): 301 s on 16 vCPUs (AMD EPYC).", "HSE06 relaxation and single point, in our DFT code, 2 runs (144 to 145 atoms): 19 to 20 s each on one H100.", "the molecule O₂ in each method, in our DFT code (2 atoms): 59 s on one H200.", "r²SCAN force constants by finite differences, in our DFT code (145 atoms): 159 s on 8 vCPUs (AMD EPYC).", "single points in HSE06, DD-PBE0, HISS, with the search for lower states, in our DFT code (145 atoms): 58 s on one H100.", "single points in r²SCAN, HSE06, DD-PBE0, HISS, with the search for lower states, in our DFT code (145 atoms): 109 s on one H100.", "single points in HSE06, with the search for lower states, in our DFT code (145 atoms): 37 s on one H100."]}